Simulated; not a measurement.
{"formula": "MgCd3Te4", "space_group": "P-43m", "property": "point defect", "of": {"defect": "Mg vacancy"}, "method": {"name": "HSE06 supercell at one k-point, with the atoms held where r²SCAN+rVV10 left them after a search in PBEsol, and corrected for its size", "program": "VASP 6.6.1, with our DFT code for the band gap and the permittivities, and pydefect 0.10.1 for the correction", "known_error": "This sort of defect wasn't checked systematically, but donors' levels deeper than 0.1 eV were 0.3 eV from measured ones on average, and anion vacancies' 0.5 eV; it binds localised holes less deeply than our study in r²SCAN, by up to 2 eV in the widest gaps."}, "notes": ["Charges from +4 to −2 were calculated, in a supercell of 48 atoms whose images lie 11.3 Å apart. There, at one mean-value k-point, away from Γ, VASP relaxed 37 defect structures with PBEsol, and then, with r²SCAN+rVV10, the best at each charge that the defect held. A relaxation stops, often at its first step in the second functional, once it is predicted to gain under 4 meV more in the first or 8 meV in the second, and that gain is counted. One that runs out of steps may have up to 50 meV left. The size correction (after Kumagai and Oba) uses a static permittivity of 9.5.", "At a charge of 0 or above, the vacancy's holes can bond the anions around it in many ways. So further starting structures brought those anions together, or moved one towards the empty site. The most promising new structures, if any, were also relaxed in r²SCAN+rVV10, and count where it finds them clearly lower. A still lower one isn't ruled out.", "The remaining notes are on the crystal's structure and ground state.", "The gap in r²SCAN+rVV10 is typically 20 to 30% too narrow, by our tests.", "With spin–orbit coupling a gap in r²SCAN+rVV10 is usually too narrow, so it needn't be nearer the real one than the gap without."], "caution": "Some of these results are doubtful; see the notes after them.", "structure": {"cell": {"a": 6.496}, "sites": [["Mg", "1a", 0, 0, 0], ["Cd", "3c", 0, 0.5, 0.5], ["Te", "4e", 0.2472, 0.2472, 0.2472]], "relaxed_in": "r²SCAN+rVV10", "starting_structure": "an ordered model of a disordered alloy, made by putting other elements into a structure from the Materials Project or the Crystallography Open Database and relaxing it with the learned potential PET-OMat"}, "values": {"host_band_gap_eV": 2.0, "stable_charges": [2, 0, -2], "further_charges_may_be_stable": true, "transition_levels": [{"charges": "+2/0", "above_valence_band_eV": 0.42, "below_conduction_band_eV": 1.58}, {"charges": "0/-2", "above_valence_band_eV": 0.71, "below_conduction_band_eV": 1.29}]}, "ground_state": {"method": "r²SCAN+rVV10", "program": "our DFT code", "energy_above_hull_meV_per_atom": 2, "magnetic_order": "none"}, "repeats": [{"of": "the study of a defect in HSE06", "report": ["Our DFT code repeated one HSE06 run for each charge that counts, on the structure that was picked from VASP's runs, with its own PAW files. Counting from the valence-band top, it has (+2/0) at 0.39 eV (0.42 eV); (0/−2) at 0.70 eV (0.71 eV). VASP's values are in brackets. The gap, the step from the supercell's k-point to the true valence-band top and the permittivity weren't repeated. Our DFT code's orbitals weren't examined, so VASP's runs decide which states count."], "run_times": {"this_calculation": ["Our DFT code, HSE06 single point, 6 runs (1 k-point): from 60 s (47 atoms, charged cell) to 3.5 min (47 atoms, spin-polarised, charged cell) on 16 vCPUs, summing to 12 min.", "pydefect, finite-size charge corrections, 4 runs: 3 s each on 4 vCPUs (AMD EPYC), summing to 12 s.", "Our DFT code, r²SCAN+rVV10 single point with band energies (8 atoms, 5×5×5 k-mesh, bands at 26 k-points): 10 s on 4 vCPUs (AMD EPYC).", "Together these used 3.3 vCPU-hours."]}}], "notes_on_the_results": {"notes": ["VASP then ran HSE06 on six of the defect's structures and on the perfect cell, with the atoms held. Those are the states that were stable in r²SCAN or might become so, and the hybrid hasn't tested any other charge. The valence-band top is the perfect cell's highest level, moved by r²SCAN's step from its k-point to the true top, and the gap of 2.0 eV is HSE06's by our DFT code. These values leave out spin–orbit coupling, which narrows the ground state's gap by 0.26 eV.", "As the Fermi level rises through the gap, the defect's charge goes from +2 to 0, then −2. (+2/0) lies 0.42 eV above the valence-band top and 1.58 eV below the conduction-band bottom. It takes more than one electron at once, and there the charge +1 lies at most 0.42 eV higher (which is what a free hole adds to the charge of 0), so the size of any negative U isn't known. (0/−2) lies 0.71 eV above the valence-band top and 1.29 eV below the conduction-band bottom. It takes more than one electron at once, but there the charge −1 lies 0.03 eV higher, so near that a negative U isn't shown.", "Counting from the valence-band top, the study from r²SCAN+rVV10's energies, in the same gap, has (+2/−1) unsettled at 0.26 eV; (−1/−2) at 0.88 eV. That study's energy at a charge of −1 isn't plain r²SCAN's, whose self-interaction tends to spread a carrier. The trapped hole's energy is taken from its orbital, as calculated in the same structure without that carrier.", "At a charge of −2, its 4 nearest Te (at first 2.78 Å away) move about 0.3 Å inwards. At a charge of 0, its 4 nearest Te (at first 2.78 Å away) move by 0.2 to 0.6 Å inwards, and two Te have formed a bond of 2.84 Å. At a charge of +2, one Te atom nearby moves 3.4 Å, into the empty site, and then has 3 Te at 2.97 Å.", "With self-interaction taken out, the study in r²SCAN traps a hole 0.88 eV from the valence-band top, at a charge of −1. Methods can differ by half an eV or more on such a carrier, even on one structure.", "At a charge of +2 it has in effect become Te on Mg's site beside a vacancy of Te. No barrier to that change was calculated, so a plain vacancy may persist, with other levels. Only the nearest neighbours are listed, so longer bonds may be left out."]}, "run_times": {"this_property": ["Our DFT code, r²SCAN single point, 2 runs (8 atoms): 6 s (32 k-points) and 10 s (128 k-points) on 4 vCPUs (AMD EPYC).", "Our DFT code, r²SCAN single point with band energies, 3 runs (8 atoms): from 8 s (32 k-points, bands at 8 k-points) to 9 s (32 k-points, bands at 19 k-points) on 4 vCPUs (AMD EPYC), summing to 25 s.", "Our DFT code, HSE06 single point with band energies (8 atoms, 32 k-points, bands at 1 k-point): 18 s on 16 vCPUs (AMD EPYC).", "Our DFT code, r²SCAN DFPT Γ-point phonons, permittivity and Born charges with their ground state (8 atoms, 54 k-points, further k-points of its own for the field's response): 40 s on 16 vCPUs (AMD EPYC).", "pydefect, finite-size charge corrections, 49 runs: 1 to 3 s each on 4 vCPUs, summing to 97 s.", "Its runs, timed or not, include those on the perfect crystal, and the semilocal search for the defect's structures."]}}